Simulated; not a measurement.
{"formula": "KCdSb", "space_group": "P4/nmm", "property": "phonon spectrum", "method": {"name": "harmonic phonons by finite displacements in r²SCAN+rVV10", "program": "The DFT code for the forces and phonopy 4.13 for the interpolation, with our own scripts for the force constants and sums", "known_error": "In our tests on crystals that r²SCAN makes metals without moments, the entropy at 298 K was typically 2% from the measured one and at worst 13% too low (13 crystals), the highest optical frequency at Γ, without any longitudinal shift, typically 4% and at worst 14% (14), and the zone's boundary wasn't tested."}, "notes": ["The force constants are from frozen waves at 6 distinct wavevectors, on a superlattice that is at least 9 Å across. The softest waves were calculated again with more k-points.", "The electrons are smeared by 0.15 eV, which weakens any anomaly that comes from the Fermi surface.", "The sums over the modes are given whether or not the crystal survives to each temperature, and leave out anharmonicity, thermal expansion and the electrons' part.", "The k-points can move a metal's low modes far: in our tests a denser mesh raised one by half in one metal, and made a large imaginary one real in another.", "An instability that the Fermi surface causes between the calculated wavevectors could be missed, as could a weak one to a uniform strain.", "The Debye temperature is that of a Debye spectrum with the same mean frequency, and can lie far from the usual one, which rests on the sound waves.", "The values leave out spin–orbit coupling.", "The remaining notes are on the crystal's structure and ground state.", "A real form can lie above another if it is made at high pressure or temperature. DFT can also misrank two forms, as r²SCAN puts rutile above anatase, and hcp Co above bcc."], "caution": "Some of these results are doubtful; see the notes after them.", "values": {"has_imaginary_modes": false, "highest_frequency_cm-1": 157, "optical_frequencies_at_gamma_cm-1": [38, 38, 87, 88, 88, 99, 99, 108, 117, 119, 119, 122, 132, 132, 150], "frequencies_at_zone_boundary_cm-1": {"Z": [20, 20, 35, 35, 44, 88, 91, 91, 92, 92, 96, 117, 125, 125, 128, 128, 134, 157], "R": [44, 44, 50, 50, 73, 73, 101, 101, 104, 104, 113, 113, 125, 125, 132, 132, 139, 139], "X": [50, 50, 52, 52, 77, 77, 101, 101, 105, 105, 112, 112, 114, 114, 134, 134, 140, 140], "M": [56, 56, 68, 68, 72, 72, 87, 87, 101, 101, 103, 103, 134, 134, 138, 138, 141, 141], "A": [58, 58, 61, 61, 68, 68, 88, 88, 103, 103, 115, 115, 130, 130, 137, 137, 139, 139]}, "dispersion_cm-1": {"(ζ, 0, 0)": {"ζ = 0": [0, 0, 0, 38, 38, 87, 87, 87, 99, 99, 108, 117, 119, 119, 122, 132, 132, 150], "ζ = 1/8*": [7, 17, 29, 40, 53, 83, 89, 90, 94, 99, 114, 115, 118, 121, 127, 130, 131, 148], "ζ = 1/4*": [25, 32, 46, 52, 74, 77, 89, 91, 95, 99, 111, 114, 123, 126, 126, 129, 135, 144], "ζ = 3/8*": [41, 44, 50, 58, 75, 79, 95, 100, 101, 103, 106, 110, 120, 122, 130, 132, 140, 140], "ζ = 1/2": [50, 50, 52, 52, 77, 77, 101, 101, 105, 105, 112, 112, 114, 114, 134, 134, 140, 140]}, "(ζ, ζ, 0)": {"ζ = 0": [0, 0, 0, 38, 38, 87, 87, 87, 99, 99, 108, 117, 119, 119, 122, 132, 132, 150], "ζ = 1/8*": [12, 24, 39, 52, 56, 79, 89, 92, 92, 98, 112, 117, 120, 125, 127, 128, 132, 146], "ζ = 1/4*": [36, 44, 61, 70, 70, 71, 89, 93, 96, 104, 109, 113, 120, 130, 132, 132, 134, 140], "ζ = 3/8*": [51, 55, 66, 69, 71, 71, 88, 97, 98, 99, 102, 112, 129, 132, 134, 137, 139, 140], "ζ = 1/2": [56, 56, 68, 68, 72, 72, 87, 87, 101, 101, 103, 103, 134, 134, 138, 138, 141, 141]}, "(0, 0, ζ)": {"ζ = 0": [0, 0, 0, 38, 38, 87, 87, 87, 99, 99, 108, 117, 119, 119, 122, 132, 132, 150], "ζ = 1/8*": [7, 7, 16, 37, 37, 87, 88, 88, 98, 98, 106, 118, 120, 120, 123, 131, 131, 151], "ζ = 1/4*": [13, 13, 29, 37, 37, 87, 88, 88, 96, 96, 102, 117, 121, 121, 128, 131, 131, 154], "ζ = 3/8*": [18, 18, 35, 35, 40, 88, 90, 90, 94, 94, 98, 117, 124, 124, 129, 129, 132, 156], "ζ = 1/2": [20, 20, 35, 35, 44, 88, 91, 91, 92, 92, 96, 117, 125, 125, 128, 128, 134, 157]}}, "density_of_states": {"bin_width_cm-1": 10, "percent_of_modes": [0, 1, 2, 3, 6, 8, 6, 8, 4, 13, 10, 9, 11, 18, 3, 0]}, "mean_frequency_cm-1": 97, "mean_frequency_by_element_cm-1": {"K": 110, "Cd": 84, "Sb": 95}, "debye_temperature_of_the_mean_frequency_K": 185, "widest_gap_cm-1": 0, "zero_point_energy_meV_per_atom": 18.0, "vibrational_free_energy_meV_per_atom": {"50 K": 16, "100 K": 9, "200 K": -22, "298 K": -64, "600 K": -239, "1000 K": -531}, "vibrational_entropy_J_per_K_mol_atoms": {"50 K": 8.5, "100 K": 20.8, "200 K": 36.6, "298 K": 46.2, "600 K": 63.5, "1000 K": 76.2}, "isochoric_heat_capacity_J_per_K_mol_atoms": {"50 K": 13.8, "100 K": 21.0, "200 K": 23.9, "298 K": 24.4, "600 K": 24.8, "1000 K": 24.9}, "isochoric_specific_heat_at_298_K_J_per_g_K": 0.268, "mean_on_site_force_constant_N_per_m": {"K": 29, "Cd": 55, "Sb": 74}, "rms_displacement_along_one_axis_at_298_K_Å": null, "rms_displacement_along_one_axis_at_0_K_Å": null, "rms_displacement_by_axis_at_298_K_Å": null}, "structure": {"origin_choice": 2, "cell": {"a": 4.786, "c": 8.218}, "sites": [["K", "2c", 0.25, 0.25, 0.3431], ["Cd", "2a", 0.75, 0.25, 0], ["Sb", "2c", 0.25, 0.25, 0.7877]], "relaxed_in": "r²SCAN+rVV10", "starting_structure": "a calculated one from the Materials Project"}, "ground_state": {"method": "r²SCAN+rVV10", "program": "dft", "energy_above_hull_meV_per_atom": 6, "magnetic_order": "none"}, "notes_on_the_results": {"notes": ["No mode is imaginary at the wavevectors that were calculated. Between them the interpolation dips to 3i cm⁻¹ in a few modes, which is probably its own error.", "The zone's boundary is listed only where a wave doubles the cell. The softest mode there has 47% of its kinetic energy on Cd and 43% on Sb, and moves the atoms mostly perpendicular to c.", "The spectrum has no gap wider than 6 cm⁻¹.", "The displacements are unsettled and may be far off, and the sums at 50 to 200 K are less sure than the rest, since they rest on the longest waves, which the interpolation makes too soft.", "It's calculated as a metal, without LO–TO splitting, so if the real crystal has a gap, the top of each band of modes may be too low.", "The dispersion's lines are in the reciprocal axes of the conventional cell, and run from Γ up to the wave that doubles the primitive cell. A point with * is interpolated, which is least sure for the lowest branches, and can make a real mode imaginary. On a superlattice under 10 Å across, a low mode with * can be off by half or more, as one was in our test of HfVGe. Here the interpolation may well make the lowest modes too soft.", "The remaining notes are on the crystal's structure and ground state.", "The crystal lies 6 meV per atom above another structure of this formula, one built by analogy with a form of NaCdSb, in space group Pnma.", "In r²SCAN+rVV10, a gap as narrow as this crystal's is often half the real one, or less."]}, "run_times": {"this_property": ["r²SCAN+rVV10 single point (6 atoms, 512 k-points): 19 s on 4 vCPUs (AMD EPYC).", "r²SCAN+rVV10 single point, 23 runs: from 12 s (6 atoms, 1,200 k-points) to 80 s (12 atoms, 600 k-points) on 16 vCPUs (AMD EPYC), summing to 13 min.", "phonopy, phonon spectrum and thermal properties from given force constants (6 atoms): 2 s on 4 vCPUs (AMD EPYC).", "phonopy, phonon density of states from given force constants (6 atoms): 2 s on 4 vCPUs (AMD EPYC).", "phonopy, phonon dispersion from given force constants (6 atoms): 2 s on 4 vCPUs (AMD EPYC).", "Together these used 3.4 vCPU-hours."]}}